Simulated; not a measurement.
{"formula": "SrHfO3", "space_group": "Pnma", "property": "point defect", "of": {"defect": "interstitial Hf"}, "method": {"name": "r²SCAN supercell at one k-point, searched from several starting structures in PBEsol, corrected for its size, and set against HSE06's band edges, with the energies of the states that are stable or nearly so from a larger supercell of 200 atoms", "program": "VASP 6.6.1, with our DFT code for the band edges and the permittivity, and pydefect 0.10.1 for the correction", "known_error": "This sort of defect wasn't checked systematically, but donors' levels deeper than 0.1 eV were 0.4 eV from measured ones on average, and anion vacancies' 0.6 eV; formation energies were 0.5 eV off for Schottky and Frenkel pairs, nearly all in halides, and a like calculation of neutral oxygen vacancies was 0.8 eV off; those tests had no larger supercell."}, "notes": ["Charges from +4 to −4 were calculated, in a supercell of 80 atoms whose images lie 11.5 Å apart. There, at one mean-value k-point, away from Γ, VASP relaxed 54 defect structures with PBEsol, and then, with r²SCAN, the best at each charge that the defect held. A relaxation stops, often at its first step in the second functional, once it is predicted to gain under 4 meV more in the first or 8 meV in the second, and that gain is counted. One that runs out of steps may have up to 50 meV left. The size correction (after Kumagai and Oba) uses a static permittivity of 27 to 31 by axis.", "The remaining notes are on the crystal's structure and ground state.", "The gap in r²SCAN is typically 20 to 30% too narrow, by our tests.", "With spin–orbit coupling a gap in r²SCAN is usually too narrow, so it needn't be nearer the real one than the gap without."], "values": {"host_band_gap_eV": 5.86, "stable_charges": null, "transition_levels": [{"charges": "+4/+2", "above_valence_band_eV": 4.31, "below_conduction_band_eV": 1.54}, {"charges": "+2/0", "above_valence_band_eV": 4.88, "below_conduction_band_eV": 0.98}, {"charges": "0/-1", "above_valence_band_eV": 5.43, "below_conduction_band_eV": 0.42}, {"charges": "-1/-2", "above_valence_band_eV": null, "below_conduction_band_eV": null}], "formation_energy_with_fermi_level_at_valence_band_top_eV": {"+4": -10.85, "+3": -6.27, "+2": -2.23, "+1": 2.9, "0": 7.53, "-1": 12.96, "-2": null}, "formation_energy_with_fermi_level_in_mid_gap_eV": 0.86, "growth_for_these_energies": {"favours_the_defect": "most", "chemical_potentials_from_elements_at_0_K_eV": {"Hf": 0.0}, "in_equilibrium_with": ["elemental Hf"]}, "opposite_growth": {"chemical_potentials_from_elements_at_0_K_eV": {"Hf": -10.11}, "in_equilibrium_with": ["O₂ gas at 1000 K and 1 bar", "solid SrO from the Materials Project"], "adds_to_formation_energy_eV": 10.11}, "unpaired_electrons": {"+4": 0, "+2": null, "0": 0, "-1": 1, "-2": 2}}, "structure": {"cell": {"a": 5.798, "b": 8.164, "c": 5.768}, "sites": [["Sr", "4c", 0.0264, 0.25, 0.4943], ["Hf", "4a", 0, 0, 0], ["O", "4c", 0.4849, 0.25, 0.5694], ["O", "8d", 0.2176, 0.5365, 0.7175]], "relaxed_in": "r²SCAN", "starting_structure": "a calculated one from the Materials Project"}, "ground_state": {"method": "r²SCAN", "program": "our DFT code", "energy_above_hull_meV_per_atom": 0, "magnetic_order": "none"}, "notes_on_the_results": {"notes": ["Aligned by the mean electrostatic potential, HSE06's valence-band top lies 0.72 eV below r²SCAN's, and its conduction-band bottom 0.36 eV above r²SCAN's, whose gap is 4.77 eV with the supercell's settings. These values leave out spin–orbit coupling, which narrows the ground state's gap by 0.11 eV. Unless it is said below, a deep level stays put while those edges move, so its depth changes by that edge's shift.", "With r²SCAN, VASP also relaxed the states that are stable or nearly so in a larger supercell, of 200 atoms whose images lie 15.3 Å apart, and corrected them likewise. That changed their energies by +0.21 eV at +4, +0.23 eV at +3, −0.05 eV at +2, +0.15 eV at +1, −0.16 eV at 0 and −0.25 eV at −1. The results include those changes, while the structures, the relaxation that follows a capture and the energy of any state that wasn't run there are the first cell's. Counting from the valence-band top, the first cell alone gave (+4/+2) at 4.44 eV; (+2/+1) at 4.93 eV; (+1/0) at 4.94 eV; (0/−1) at 5.52 eV; (−1/−2) at 5.81 eV. Not all of that is settled. A still larger cell might move (+4/+2) and the formation energy by up to as much again, either way.", "Not every state passed its checks in the larger supercell: at a charge of −2, a carrier that was held in the first cell didn't stay localised there. So that cell gives no settled energy at a charge of −2. Any figure for that charge is only rough, and takes its change from the nearest states that passed, as −0.25 eV at −2. That leaves the list of stable charges and the level (−1/−2) unsettled.", "At so high a charge as +4 and +3, a cell of twice the volume isn't known to be more accurate than the first, so what rests on its change there is less sure.", "The level (+4/+2) takes more than one electron at once (negative U), and there the charge +3 lies 0.27 eV higher. The level (+2/0) takes more than one electron at once (negative U), and there the charge +1 lies 0.25 eV higher.", "At a charge of +4, it has 6 O at 1.95 to 2.15 Å, and one Sr atom has moved 1.0 Å away from it. At a charge of +2, it has 4 O at 2.02 to 2.06 Å, and 2 Sr atoms have moved 0.8 Å away from it. At a charge of 0, it has 4 O at 2.14 to 2.21 Å, and 2 Sr atoms have moved 0.8 to 0.9 Å away from it. At a charge of −1, with one unpaired electron and 48% of the atoms' spin on one Hf, it has 4 O at 2.15 to 2.30 Å, and 2 Sr atoms have moved 0.8 Å away from it. At a charge of −2, with two unpaired electrons and 45% of the atoms' spin on one Hf, it has 4 O at 2.23 to 2.30 Å, and 2 Sr atoms have moved 0.8 Å away from it.", "No figures are given for its capture of a hole at a charge of +2, since the larger supercell changed the energies of the two charges very unequally, but the atoms' relaxation between them was calculated only in the smaller one.", "At a charge of +4 at least one starting structure didn't settle, or rearranged the whole cell, and is left out. Where Hf has a partly filled d or f shell, its levels are less sure, since r²SCAN misplaces such a shell. The spin isn't settled, since in the first supercell, with two unpaired electrons the charge of +2 lies only about 0.02 eV higher than with none.", "This method gives each carrier all of its band edge's move from r²SCAN to HSE06, or none of it, though a carrier may really take a part. Carriers that several atoms near the defect share, or that spread widely only in the larger supercell, are given none, which may leave the calculated state too low at a charge of −2. Carriers in a wide orbital are given all of it, which raises the calculated state by 0.4 eV at a charge of −3 and 1.5 eV at −4, and may be too much. So the energy at a charge of −2, −3 or −4 turns on that, and isn't settled. That leaves the same results unsettled.", "These numbers aren't settled, and are only for information. The charges that came out stable are +4, +2, 0, −1 and −2. With the Fermi level at the valence-band top, the formation energy came out at 18.77 eV at a charge of −2, 25.37 eV at −3 and 32.67 eV at −4. Counted from the valence-band top, the runs put the level (−1/−2) at 5.81 eV.", "O₂ is taken as no richer than at 1000 K and 1 bar, and all else is at 0 K. With the Fermi level less than 2.71 eV above the valence-band top its energy is below zero, so it would form until it had pushed the Fermi level back.", "Each charge's spin was chosen at a k-point that splits degenerate levels, and in PBEsol unless another came close there, so a higher one may be the true one. Only its likeliest places were calculated, so a lower one may have been missed. Only the nearest neighbours are listed, so longer bonds may be left out. HSE06 often makes so wide a gap too narrow, by a few tenths of an eV or, in the widest, by over 2 eV, so levels may lie further from one edge or both than is given, and one just inside the true gap may be missed. The edges' error also passes into the formation energies of charged states, and of those with a shallow or localised carrier."]}, "run_times": {"this_property": ["Our DFT code, r²SCAN single point (20 atoms, 36 k-points): 7 s on 4 vCPUs (AMD EPYC 9R45).", "Our DFT code, HSE06 single point with band energies (20 atoms, 24 k-points, bands at 5 k-points): 2.0 min on 16 vCPUs (AMD EPYC).", "Our DFT code, r²SCAN single point with band energies (20 atoms, 64 k-points, bands at 4 k-points): 17 s on 4 vCPUs (AMD EPYC).", "Our DFT code, r²SCAN DFPT Γ-point phonons, permittivity and Born charges with their ground state (20 atoms, 36 k-points, further k-points of its own for the field's response): 66 s on 16 vCPUs (AMD EPYC).", "pydefect, finite-size charge corrections, 64 runs: 2 to 4 s each on 4 vCPUs, summing to 2.8 min.", "Its runs, timed or not, include those on the perfect crystal, and any on an element, but not those behind its hull of competing phases."]}}